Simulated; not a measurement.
{"formula": "Ca2CeZrN4", "space_group": "P2/m", "property": "band gap", "method": {"name": "HSE06, without phonons or spin–orbit coupling, but for the values that name the coupling", "program": "dft", "known_error": "In our three tests on gaps that end in an empty f level, HSE06 without spin–orbit coupling lay 0 to 1.1 eV above the measured optical gap."}, "notes": ["Coordinates of k are in the reciprocal axes of the conventional cell."], "structure": {"cell": {"a": 5.967, "b": 3.433, "c": 5.973, "beta": 109.27}, "sites": [["Ca", "1a", 0, 0, 0], ["Ca", "1e", 0.5, 0.5, 0], ["Ce", "1f", 0, 0.5, 0.5], ["Zr", "1g", 0.5, 0, 0.5], ["N", "2m", 0.2546, 0, 0.7179], ["N", "2n", 0.2701, 0.5, 0.282]], "relaxed_in": "r²SCAN", "starting_structure": "a calculated one from the Alexandria database"}, "values": {"band_gap_eV": 1.74, "gap_type": "indirect", "valence_top_at": "zone-boundary point k = (0.5, 0.5, −0.5)", "conduction_bottom_at": "Γ", "least_direct_gap_eV": 1.82, "least_direct_gap_at": "zone-boundary point k = (0.5, 0.5, −0.5)", "band_gap_with_spin_orbit_eV": 1.72}, "ground_state": {"method": "r²SCAN", "program": "dft", "energy_above_hull_meV_per_atom": 22, "band_gap_eV": 1.1, "magnetic_order": "none"}, "notes_on_the_results": {"notes": ["The gap with spin–orbit coupling is HSE06's, less the 0.02 eV that the coupling takes from the gap in r²SCAN on this structure."]}, "run_times": {"this_property": ["HSE06 single point (8 atoms, 128 k-points): 26 s on 16 vCPUs (Intel Xeon).", "r²SCAN+SOC single point with band energies (8 atoms, 80 k-points, with a search for the band edges over many further k-points): 7 s on 16 vCPUs (Intel Xeon).", "Together these used 8.8 vCPU-minutes.", "Of these, the runs added for a study of the band edges with spin–orbit coupling (methods run: r²SCAN+SOC) used 1.9 vCPU-minutes.", "A calculation may also rest on runs that weren't added for it."]}}